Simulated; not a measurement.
{"formula": "Sr3Ni2Sn4", "space_group": "C2/m", "property": "relaxed structure and formation energy", "method": {"name": "r²SCAN", "program": "dft", "known_error": "On alloys and other crystals with few anions or none in our tests, it missed measured formation enthalpies by 0.05 eV per atom and volumes by 1.5% on average. Its competing phases and elements may have used any of our builds. Put on one zero, their energies agreed within 0.13 meV per atom in nine of ten, but about one magnetic run in fifty ended in another state."}, "notes": ["The values with spin–orbit coupling rest on a further run, with no atom moved. All the others leave it out.", "The hull is built from a list of measured and predicted phases of these elements, in the same method. Most of those were relaxed by a learned potential and then loosely by DFT, which in a few left the potential's cell as it was.", "In our tests the cohesive energies of 22 transition metals missed by 0.4 eV per atom on average, and a compound carries its elements' errors in proportion.", "The states at the Fermi level are averaged over about 0.1 eV.", "A label such as Sr1 counts that element's sites, in the structure's order.", "The formation energy is relative to fcc Sr (ferromagnetic in r²SCAN, unlike the real metal; the moments lower that metal by about 8 meV per Sr atom), ferromagnetic fcc Ni and grey Sn.", "Our list of phases has no other structure of this formula, so none was compared.", "r²SCAN puts grey tin, the reference for Sn, about 0.1 eV per atom too far below white tin, the metal (against the real difference in Mehl et al., arXiv:2010.07168). So a metal's formation energy can be about 0.1 eV too high for each Sn atom, as our fit to measured intermetallics also finds, with a wide scatter. That changes its energy above the hull only where elemental Sn is a competing phase."], "values": {"formation_energy_eV_per_atom": -0.535, "energy_above_hull_meV_per_atom": 55, "cohesive_energy_eV_per_atom": 3.62, "band_gap_eV": 0.0, "states_at_fermi_level_per_eV_per_atom": 0.54, "unenhanced_sommerfeld_coefficient_mJ_per_K2_per_mol_of_atoms": 1.28, "density_g_per_cm3": 5.96, "volume_Å3_per_atom": 26.47, "magnetic_order": "none", "formation_energy_with_spin_orbit_eV_per_atom": -0.536, "band_gap_with_spin_orbit_eV": 0.0, "states_at_fermi_level_with_spin_orbit_per_eV_per_atom": 0.55, "dimensions_of_bonding": 3, "is_polar": false, "nearest_neighbours_Å": {"Ni–Sn": 2.52, "Sr–Ni": 3.37, "Sr–Sn": 3.39}, "neighbours": {"Sr1": "8 Sn (4 at 3.39, 2 at 3.61 and 2 at 3.63 Å), 4 Sr at 4.09 Å and 4 Ni at 4.10 Å", "Sr2": "4 Ni (1 at 3.37, 1 at 3.39 and 2 at 3.44 Å), 8 Sn at 3.41 to 3.54 Å and 3 Sr (1 at 3.70 and 2 at 4.09 Å)", "Ni": "4 Sn (1 at 2.52, 2 at 2.54 and 1 at 2.63 Å) and 4 Sr (1 at 3.37, 1 at 3.39 and 2 at 3.44 Å)", "Sn1": "3 Ni (2 at 2.54 and 1 at 2.63 Å), 6 Sr at 3.44 to 3.63 Å and 1 Sn at 3.65 Å", "Sn2": "1 Ni at 2.52 Å, 2 Sn at 3.01 Å and 6 Sr at 3.39 to 3.61 Å"}, "shortest_distances_of_other_pairs_Å": {"Ni–Ni": 3.55}, "lowest_mixture_of_other_formulas": [{"formula": "SrSn", "space_group": "Cmcm", "share_of_atoms": 0.667, "formation_energy_eV_per_atom": -0.795, "structure_is_from": "the Materials Project"}, {"formula": "Ni3Sn2", "space_group": "Pnma", "share_of_atoms": 0.278, "formation_energy_eV_per_atom": -0.215, "structure_is_from": "the Materials Project"}, {"formula": "Ni", "share_of_atoms": 0.056}], "energy_above_that_mixture_meV_per_atom": 55}, "structure": {"cell": {"a": 11.754, "b": 4.661, "c": 8.998, "beta": 104.87}, "sites": [["Sr", "2a", 0, 0, 0], ["Sr", "4i", 0.3912, 0, 0.3107], ["Ni", "4i", 0.3136, 0, 0.6464], ["Sn", "4i", 0.1245, 0, 0.4138], ["Sn", "4i", 0.2838, 0, 0.9145]], "relaxed_in": "r²SCAN", "before_relaxation": {"source": "a calculated one from the Alexandria database", "space_group": "C2/m", "cell": {"a": 11.714, "b": 4.728, "c": 9.036, "beta": 104.48}, "sites": [["Sr", "2a", 0, 0, 0], ["Sr", "4i", 0.3902, 0, 0.3093], ["Ni", "4i", 0.3145, 0, 0.643], ["Sn", "4i", 0.1205, 0, 0.4141], ["Sn", "4i", 0.284, 0, 0.9133]]}}, "notes_on_the_results": {"notes": ["DFT reaches this structure both by itself and after a learned potential has taken the relaxation's first steps. No distortion of lower symmetry was looked for, except any that an order of spins or orbitals brings, so the crystal may be unstable against one.", "No lower state came from starting with parallel or opposed spins."]}, "run_times": {"relaxation_and_ground_state": ["The learned potential PET-OMat, first guess at the structure, which DFT may not use (9 atoms): 10 s on 4 vCPUs (AMD EPYC).", "r²SCAN single point, 5 runs (9 atoms): from 10 s (162 k-points, light settings) to 20 s (50 k-points, spin-polarised) on 4 vCPUs (AMD EPYC), summing to 76 s.", "r²SCAN single point, 9 runs: from 6 s (9 atoms, 162 k-points, spin-polarised, light settings) to 25 s (18 atoms, 96 k-points, spin-polarised, light settings) on 16 vCPUs (AMD EPYC), summing to 2.1 min.", "r²SCAN relaxation, 2 runs (9 atoms): 10 s (72 k-points, 4 steps) and 12 s (192 k-points, 7 steps) on 16 vCPUs (AMD EPYC).", "r²SCAN single point with band energies (9 atoms, 200 k-points, bands at 282 k-points): 17 s on 16 vCPUs (AMD EPYC).", "r²SCAN single point with density of states (9 atoms, 100 k-points, 800-point k-mesh for the density of states): 13 s on 16 vCPUs (AMD EPYC).", "r²SCAN+SOC single point with density of states (9 atoms, 100 k-points, 800-point k-mesh for the density of states): 41 s on 16 vCPUs (AMD EPYC).", "Together these used 64 vCPU-minutes."]}}